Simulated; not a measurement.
{"formula": "KCuPuSeS2", "space_group": "P2_1/m", "property": "electric field gradients and quadrupole couplings", "method": {"name": "r²SCAN+rVV10", "program": "dft", "known_error": "In our tests on 74 crystals, none a known magnet or with a U, 83 quadrupole couplings lay typically 10% from the measured ones, but small ones can be far off, and in four salts with nearly degenerate d orbitals Fe's Mössbauer splittings were mostly 1.6 to 3 times too large."}, "notes": ["Spin–orbit coupling is left out, which can move the gradients at and beside Pu. In our tests it moved some heavy elements' by next to nothing, and Bi's in Bi₂Se₃ by over half.", "The gradients are those of the magnetic state, whose order, uneven filling of the orbitals or slight distortion can give a site a gradient or an asymmetry that the structure's symmetry forbids.", "The remaining notes are on the crystal's structure and ground state.", "A partly filled 5f shell has several states in r²SCAN, and a calculation can end in one that is up to 0.1 eV per atom above the lowest, with another gap and another ranking of the magnetic orders.", "r²SCAN puts the filled 5f levels of plutonium too high and the empty ones too low, which can close a gap, and then makes its magnetic order unreliable.", "r²SCAN+rVV10 can give a metal moments that are too large, or that the real one lacks, and can choose the wrong order."], "caution": "Some of these results are doubtful; see the notes after them.", "structure": {"cell": {"a": 8.544, "b": 4.001, "c": 9.165, "beta": 106.26}, "sites": [["K", "2e", 0.1934, 0.25, 0.2285], ["Cu", "2e", 0.0789, 0.25, 0.5918], ["Pu", "2e", 0.6749, 0.25, 0.1582], ["Se", "2e", 0.7831, 0.25, 0.475], ["S", "2e", 0.118, 0.25, 0.8523], ["S", "2e", 0.5466, 0.25, 0.8493]], "relaxed_in": "r²SCAN+rVV10", "starting_structure": "a calculated one from the Open Quantum Materials Database"}, "values": {"sites": null}, "ground_state": {"method": "r²SCAN+rVV10", "program": "dft", "energy_above_hull_meV_per_atom": 42, "magnetic_order": "ferromagnetic", "kind_of_order_is_decided_in_this_method": false}, "notes_on_the_results": {"notes": ["The gradients are for atoms at rest. Vzz is the tensor's principal value of largest size, in 10²¹ V/m², and η its asymmetry. C_Q is the size of eQVzz/h, for ⁶³Cu, which has spin 3/2 and Q = −220 mb (Stone, IAEA, INDC(NDS)-0833, 2021). A site's number counts its element's sites in the structure's order. None is given as a value, since a gradient at Cu didn't settle.", "The gradient at Cu didn't settle, since its Vzz of about −1.87 changes by 1.40 on a coarser mesh of k-points.", "Vzz at other sites: K −0.59, Pu −21.1, Se −11.2, S1 +4.32, S2 +0.95. Vzz at Pu is unsure, since the f shell may be partly filled, and this calculation can't be relied on for which of its orbitals are filled. Vzz at Se and S2 is unsure, since it changes much with the k-points.", "At another element's site that isn't called unsure, a coarser mesh of k-points may change the gradient by up to a quarter, or by 0.04 × 10²¹ V/m² where it is small.", "The remaining notes are on the crystal's structure and ground state.", "The ground state's moments on plutonium are the spins alone, without the orbital moments that spin–orbit coupling brings. The real moments on plutonium, and their order, may be quite different, or they may vanish.", "The magnetic order is undecided, since the lowest states are too close to rank with confidence."]}, "run_times": {"this_property": ["r²SCAN+rVV10 single point with electric field gradients (12 atoms, 630 k-points, spin-polarised): 10 min on 32 vCPUs (Intel Xeon).", "r²SCAN+rVV10 single point with electric field gradients (12 atoms, 288 k-points, spin-polarised): 2.6 min on 16 vCPUs (Intel Xeon).", "Together these used 6.1 vCPU-hours."]}}